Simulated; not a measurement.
{"formula": "KSrVO4", "space_group": "Pnma", "property": "relaxed structure and formation energy", "method": {"name": "r²SCAN", "program": "dft", "known_error": "On oxides and halides in our tests, it missed measured formation enthalpies by 0.07 eV per atom and volumes by 1% on average. Its competing phases and elements may have used any of our builds. Put on one zero, their energies agreed within 0.13 meV per atom in nine of ten, but about one magnetic run in fifty ended in another state."}, "notes": ["A learned potential took the relaxation's first steps, and DFT finished it. No distortion of lower symmetry was looked for, except any that an order of spins or orbitals brings, so the crystal may be unstable against one.", "The hull is built from a list of measured and predicted phases of these elements, in the same method. Most of those were relaxed by a learned potential and then loosely by DFT, which in a few left the potential's cell as it was.", "In our tests the cohesive energies of 22 transition metals missed by 0.4 eV per atom on average, and a compound carries its elements' errors in proportion.", "A label such as O1 counts that element's sites, in the structure's order.", "The formation energy is relative to bcc K, fcc Sr (ferromagnetic in r²SCAN, unlike the real metal; the moments lower that metal by about 8 meV per Sr atom), bcc V and O₂ molecules.", "In a chromate or an alkali metal's vanadate, the gap in r²SCAN can be too wide, as four were by 15 to 23% in our tests."], "caution": "Some of these results are doubtful; see the notes after them.", "values": {"formation_energy_eV_per_atom": -2.88, "energy_above_hull_meV_per_atom": 0, "cohesive_energy_eV_per_atom": 5.55, "band_gap_eV": 4.28, "gap_is_direct": true, "least_direct_gap_eV": 4.28, "density_g_per_cm3": 3.72, "volume_Å3_per_atom": 15.41, "magnetic_order": "none", "dimensions_of_bonding": 3, "is_polar": false, "nearest_neighbours_Å": {"V–O": 1.69, "Sr–O": 2.55, "K–O": 2.57}, "neighbours": {"K": "10 O (1 at 2.57 and 9 at 2.92 to 3.20 Å) and 1 V at 3.20 Å [1 more O at 3.75 Å]", "Sr": "9 O (7 at 2.55 to 2.67 and 2 at 3.21 Å)", "V": "4 O (1 at 1.69 and 3 at 1.72 Å) [VO₄ tetrahedron]", "O1": "1 V at 1.72 Å, 2 Sr at 2.64 and 2.67 Å and 3 K at 2.92 Å", "O2": "1 V at 1.69 Å, 1 K at 2.57 Å and 3 Sr (1 at 2.62 and 2 at 3.21 Å)", "O3": "1 V at 1.72 Å, 2 Sr at 2.55 and 2.62 Å and 3 K (1 at 2.92, 1 at 3.06 and 1 at 3.20 Å)"}, "shortest_distances_of_other_pairs_Å": {"Sr–V": 3.27, "K–Sr": 3.78, "Sr–Sr": 3.86}, "lowest_mixture_of_other_formulas": [{"formula": "Sr3V2O8", "space_group": "R-3m", "share_of_atoms": 0.619, "formation_energy_eV_per_atom": -3.125, "structure_is_from": "the Materials Project"}, {"formula": "K3VO4", "space_group": "Pnma", "share_of_atoms": 0.381, "formation_energy_eV_per_atom": -2.372, "structure_is_by_analogy": true}], "energy_above_that_mixture_meV_per_atom": -41}, "measured": ["Measured at an unlisted temperature: a = 7.400 Å, b = 5.812 Å and c = 9.961 Å (Schrandt and Müller-Buschbaum, Zeitschrift für Naturforschung B, 1996; COD 2002764). The relaxed volume is 0.7% larger. In the measured cell, the relaxed fractional coordinates put every atom within 0.04 Å of its measured place.", "Measured: volume 15.30 Å³/atom (diffraction)."], "structure": {"cell": {"a": 7.437, "b": 5.815, "c": 9.974}, "sites": [["K", "4c", 0.1531, 0.25, 0.0782], ["Sr", "4c", -0.0007, 0.25, 0.699], ["V", "4c", 0.2234, 0.25, 0.4168], ["O", "4c", 0.3173, 0.25, 0.5742], ["O", "4c", 0.4977, 0.25, 0.0636], ["O", "8d", 0.213, 0.5076, 0.831]], "relaxed_in": "r²SCAN", "before_relaxation": {"source": "a measured one from the Crystallography Open Database", "space_group": "Pnma", "cell": {"a": 7.4, "b": 5.812, "c": 9.961}, "sites": [["K", "4c", 0.1578, 0.25, 0.0768], ["Sr", "4c", 0.0002, 0.25, 0.6997], ["V", "4c", 0.2245, 0.25, 0.4158], ["O", "4c", 0.3199, 0.25, 0.5722], ["O", "4c", 0.4997, 0.25, 0.0632], ["O", "8d", 0.2138, 0.5071, 0.8295]]}}, "notes_on_the_results": {"notes": ["In a separate calculation of its elastic constants at 0 K, a strain lowered the structure's energy, so it came out mechanically unstable. These values are for it undistorted.", "Through its 9 O, Sr shares faces with 2 Sr, edges with 2 Sr and 3 V, and corners with 2 Sr and 3 V. Through its 4 O, V shares edges with 3 Sr, and corners with 3 Sr. That count leaves out K.", "Another structure of this formula, a measured one (COD 1525595) in space group P2_12_12_1, lies 3 meV per atom below the crystal, which counts as a tie, and has nearly the same volume.", "The relaxed crystal is itself among the listed phases, one from the Materials Project, and the Materials Project or the COD lists a sample in its space group.", "No moments survive from a start with parallel spins.", "The band gap is direct, at a point near k = (0.17, 0, 0). The conduction bands are as low at a point near k = (0, 0.13, 0), to within 0.01 eV. Here k is in the reciprocal axes of the conventional cell."]}, "run_times": {"relaxation_and_ground_state": ["The learned potential PET-OMat, first guess at the structure, which DFT may not use (28 atoms): 10 s on 4 vCPUs (AMD EPYC).", "r²SCAN single point, 2 runs (28 atoms): 36 s (90 k-points) and 46 s (24 k-points, spin-polarised) on 4 vCPUs (Intel Xeon).", "r²SCAN relaxation (28 atoms, 24 k-points, 6 steps): 21 s on 4 vCPUs (Intel Xeon 6975P-C).", "r²SCAN single point with band energies, 2 runs (28 atoms, 24 k-points): 19 s (bands at 27 k-points) and 58 s (bands at 57 k-points) on 4 vCPUs.", "Together these used 13 vCPU-minutes."]}}